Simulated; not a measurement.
{"material": "I4/mmm WSi₂(101) on Fd-3m MgCu₂(111)", "family": "joints between two conductors", "design": {"substrate": "MgCu2", "film": "WSi2", "fit": 1}, "method": "One abrupt interface between two stoichiometric slabs in vacuum, at 0 K, with the film strained to the substrate. Indices are on the axes of each space group's standard setting. Each crystal was relaxed beforehand in r²SCAN+rVV10 in VASP. The learned potential PET-MAD ranked its faces and endings, and with D3 chose the arrangement, and but for magnetic metals and some other magnets set the film's thinning and inner displacements and each slab's far face, which DFT holds as they are. r²SCAN+rVV10 in our DFT code (PAW, 480 eV, dipole correction) relaxed up to 6 Å on each side of the interface, and the same atoms of each slab alone, for up to three pairs of endings. The values are those of the pair with the highest work of separation less the cost of its two cuts, which is the potential's less what the bare slabs gain in DFT.", "check_against_measurements": {"summary": "The works were compared with published values for 30 pairs. The 6 pairs of solid elements, whose values rest on estimated surface energies, were 0.27 J/m² off (root mean square), but the 24 of a metal on a carbide, nitride or boride, mostly measured as liquid drops and then raised by 28% (the median by which the solid metals' calculated surface energies exceed their liquids' measured surface tensions), were 1.3 J/m² too high on average, and their differences hardly beat predicting none (1.15 against 1.26 J/m²). The work functions of 41 faces, nearly all of elements, were 0.31 eV off, and 0.11 eV too low on average. Works between other compounds, and the distance, are unchecked. About a fifth of the library was added after this comparison: most of its magnets, ordered alloys and semimetals, every crystal of over 24 atoms, and those with Pr, Nd or a noble gas.", "properties": {"work of separation": {"bar": "missed, with an error in a change of 1.18 J/m², against a bar of 0.45 and 1.44 for predicting no change", "least_change_taken_as_resolved": "1.45 J/m²"}, "contact potential": {"bar": "missed, with an error in a change of 0.41 eV, against a bar of 0.30 and 0.82 for predicting no change", "least_change_taken_as_resolved": "0.45 eV"}}}, "warnings": ["Nothing tests how far the two crystals would react in time, or whether this interface could be grown. Other faces, endings or oxygen contents can give very different values."], "substrate": {"formula": "MgCu2", "space_group": "Fd-3m", "lattice_lengths_A": [6.94, 6.94, 6.94], "face": "(111)", "cells_in_the_ending": 1, "outer_planes_before_relaxing": "Cu₃, Mg at 1.5 Å, Cu at 2.0 Å, Mg at 2.5 Å", "on_the_relaxed_bare_face": "each element's outermost atom lies at a depth of 0.0 Å for Cu and 1.2 Å for Mg", "bare_work_function_eV": 4.51}, "film": {"formula": "WSi2", "space_group": "I4/mmm", "lattice_lengths_A": [3.204, 3.204, 7.795], "face": "(101)", "cells_in_the_ending": 1, "outer_planes_before_relaxing": "Si, W at 1.0 Å, Si at 2.0 Å, Si at 3.0 Å", "on_the_relaxed_bare_face": "each element's outermost atom lies at a depth of 0.0 Å for Si and 0.9 Å for W", "note": "The lattice lengths are the unstrained crystal's, and the bare levels the strained film's.", "bare_work_function_eV": 5.18}, "fit": "6 cells of WSi₂(101) on 4 of MgCu₂(111), with [10-1] along [1-21], in 83.4 Å² and 144 atoms; the film is strained by +2.1% and +0.9% in the plane and −0.6% along its normal", "values": {"work_of_separation_J_per_m2": 3.23, "shortest_distance_across_A": 2.19, "contact_potential_eV": 0.67}, "standard_errors": {}, "definitions": {"work_of_separation_J_per_m2": "The energy to part the interface into two relaxed slabs, with the film still strained.", "shortest_distance_across_A": "The shortest distance between an atom of the substrate and one of the film.", "contact_potential_eV": "The film's work function less the substrate's, on the bare faces that join."}, "search": ["the learned potential PET-MAD, with D3's dispersion, relaxed 48 placings of 3 pairs of endings, and has a work of separation of 3.67 J/m² for this one", "MgCu₂ ends, before relaxing and in one cell of its face, in Cu₃, Mg at 1.5 Å, Cu at 2.0 Å, Mg at 2.5 Å", "WSi₂ ends, before relaxing and in one cell of its face, in Si, W at 1.0 Å, Si at 2.0 Å, Si at 3.0 Å"], "other_endings": ["in the same DFT with MgCu₂ ending in Mg, Cu at 0.5 Å, Mg at 1.0 Å, Cu₃ at 2.5 Å, which ranks 0.39 J/m² behind: contact potential +1.16 eV and work of separation 2.85 J/m², with a bare work function of 4.02 eV for MgCu₂ and Si–Cu nearest across (its joined cell's furthest atom, of Mg, moved 0.25 Å)", "in the same DFT with MgCu₂ ending in Mg, Cu₃ at 1.5 Å, which ranks 0.84 J/m² behind: contact potential +1.87 eV and work of separation 2.49 J/m², with a bare work function of 3.31 eV for MgCu₂ and Si–Cu nearest across (its joined cell's furthest atom, of Cu, moved 0.98 Å)"], "bonding": "shortest distance across 2.19 Å (Si–Cu, the film's atom first); contacts within 1.17 times their covalent radii and 0.7 Å of both atoms' shortest: Si–Cu 18.0 per nm² at 2.19–2.77 Å, W–Cu 15.6 per nm² at 2.79–3.15 Å", "structure": {"cell_A": [[0.0, 8.499, 0.0], [-9.814, 0.0, 0.0], [0.0, 0.0, 35.84]], "symbols": "Mg Cu Mg Cu Cu Cu Mg Cu Mg Cu Cu Cu Mg Cu Mg Cu Cu Cu Mg Cu Mg Cu Cu Cu Mg Cu Mg Cu Cu Cu Mg Cu Mg Cu Cu Cu Mg Cu Mg Cu Cu Cu Mg Cu Mg Cu Cu Cu Mg Cu Mg Cu Cu Cu Mg Cu Mg Cu Cu Cu Mg Cu Mg Cu Cu Cu Mg Cu Mg Cu Cu Cu Si W Si Si W Si Si W Si Si W Si Si W Si Si W Si Si W Si Si W Si Si W Si Si W Si Si W Si Si W Si Si W Si Si W Si Si W Si Si W Si Si W Si Si W Si Si W Si Si W Si Si W Si Si W Si Si W Si Si W Si", "substrate_atoms": 72, "positions_from_the_learned_potential_A": [[-4.91, 8.5, 6.7], [-4.91, 2.83, 7.12], [-2.46, 1.42, 7.64], [-6.14, 3.54, 9.11], [-3.68, 3.54, 9.11], [-4.91, 1.42, 9.11], [-2.45, 1.42, 10.63], [-4.91, 8.5, 11.1], [-4.91, 2.83, 11.59], [-1.22, 0.71, 13.06], [-3.68, 0.71, 13.09], [-2.46, 2.84, 13.09], [-4.91, 2.76, 14.53], [-2.38, 1.42, 15.05], [-4.91, 8.44, 15.84], [-3.67, 2.03, 16.97], [-6.13, 2.04, 16.98], [-2.17, 8.44, 16.93], [-7.36, 4.25, 6.7], [-7.36, 7.08, 7.12], [-4.91, 5.67, 7.64], [-8.59, 7.79, 9.11], [-6.14, 7.79, 9.11], [-7.36, 5.67, 9.11], [-4.91, 5.67, 10.63], [-7.36, 4.25, 11.1], [-7.36, 7.08, 11.59], [-3.69, 4.97, 13.12], [-6.13, 4.97, 13.13], [-4.91, 7.1, 13.13], [-7.34, 7.07, 14.57], [-4.91, 5.76, 15.17], [-7.34, 4.23, 15.67], [-6.18, 6.4, 17.31], [-8.61, 6.32, 16.94], [-4.89, 4.06, 16.8], [-0.0, 8.5, 6.7], [-0.0, 2.83, 7.12], [-7.36, 1.42, 7.64], [-1.23, 3.54, 9.11], [-8.59, 3.54, 9.11], [-0.0, 1.42, 9.11], [-7.36, 1.42, 10.63], [-0.0, 8.5, 11.1], [-0.0, 2.83, 11.59], [-6.14, 0.71, 13.1], [-8.59, 0.72, 13.06], [-7.35, 2.84, 13.09], [-9.81, 2.84, 14.59], [-7.43, 1.43, 15.06], [-0.01, 8.48, 15.47], [-8.53, 2.22, 17.27], [-1.26, 2.2, 17.23], [-7.65, 8.43, 16.92], [-2.46, 4.25, 6.7], [-2.45, 7.08, 7.12], [-0.0, 5.67, 7.64], [-3.68, 7.79, 9.11], [-1.23, 7.79, 9.11], [-2.46, 5.67, 9.11], [-0.0, 5.67, 10.63], [-2.45, 4.25, 11.1], [-2.45, 7.08, 11.59], [-8.58, 4.95, 13.06], [-1.24, 4.96, 13.06], [-0.0, 7.08, 13.05], [-2.48, 7.07, 14.57], [-0.01, 5.63, 14.99], [-2.47, 4.23, 15.65], [-1.24, 6.31, 16.94], [-3.65, 6.4, 17.32], [-0.01, 4.22, 16.95], [-8.21, 6.13, 29.14], [-8.21, 3.65, 28.24], [-0.03, 5.44, 27.35], [-8.21, 7.28, 26.36], [-8.21, 4.84, 25.34], [-0.03, 6.65, 24.38], [-0.03, 4.24, 23.4], [-8.22, 6.05, 22.43], [-8.22, 3.6, 21.42], [-0.03, 5.45, 20.39], [-6.57, 3.0, 19.55], [-8.15, 4.72, 18.56], [-0.03, 1.88, 29.14], [-0.03, 7.9, 28.24], [-1.67, 1.19, 27.35], [-0.03, 3.03, 26.36], [-0.03, 0.59, 25.34], [-1.67, 2.4, 24.38], [-1.66, 8.49, 23.4], [-0.03, 1.79, 22.42], [-0.03, 7.84, 21.39], [-1.63, 1.19, 20.4], [-8.17, 7.25, 19.51], [-0.02, 0.4, 18.39], [-1.67, 6.13, 29.14], [-1.67, 3.65, 28.24], [-3.3, 5.44, 27.35], [-1.67, 7.28, 26.36], [-1.67, 4.84, 25.34], [-3.3, 6.65, 24.38], [-3.3, 4.24, 23.41], [-1.66, 6.05, 22.43], [-1.65, 3.6, 21.42], [-3.25, 5.45, 20.5], [-0.03, 2.99, 19.53], [-1.71, 4.72, 18.55], [-3.3, 1.88, 29.14], [-3.3, 7.9, 28.24], [-4.94, 1.19, 27.35], [-3.3, 3.03, 26.36], [-3.3, 0.59, 25.34], [-4.94, 2.4, 24.38], [-4.94, 8.49, 23.42], [-3.29, 1.8, 22.44], [-3.27, 7.86, 21.46], [-4.93, 1.21, 20.55], [-1.7, 7.24, 19.51], [-3.44, 0.51, 18.7], [-4.94, 6.13, 29.14], [-4.94, 3.65, 28.24], [-6.57, 5.44, 27.35], [-4.94, 7.28, 26.36], [-4.94, 4.84, 25.34], [-6.57, 6.65, 24.38], [-6.58, 4.24, 23.41], [-4.94, 6.05, 22.46], [-4.93, 3.62, 21.46], [-6.62, 5.45, 20.51], [-3.3, 3.0, 19.54], [-4.94, 4.85, 18.84], [-6.57, 1.88, 29.14], [-6.57, 7.9, 28.24], [-8.21, 1.19, 27.35], [-6.57, 3.03, 26.36], [-6.58, 0.59, 25.34], [-8.21, 2.4, 24.38], [-8.22, 8.49, 23.4], [-6.58, 1.8, 22.44], [-6.6, 7.87, 21.46], [-8.24, 1.19, 20.4], [-4.94, 7.24, 19.65], [-6.43, 0.52, 18.71]], "relaxed_positions_A": [[-4.91, 8.5, 6.7], [-4.91, 2.83, 7.12], [-2.46, 1.42, 7.64], [-6.14, 3.54, 9.11], [-3.68, 3.54, 9.11], [-4.91, 1.42, 9.11], [-2.45, 1.42, 10.63], [-4.91, 8.5, 11.1], [-4.91, 2.83, 11.59], [-1.22, 0.71, 13.08], [-3.68, 0.69, 13.11], [-2.46, 2.83, 13.1], [-4.91, 2.75, 14.58], [-2.39, 1.41, 15.09], [-4.91, 8.42, 15.84], [-3.67, 2.03, 17.03], [-6.13, 2.03, 17.04], [-2.23, 8.41, 16.99], [-7.36, 4.25, 6.7], [-7.36, 7.08, 7.12], [-4.91, 5.67, 7.64], [-8.59, 7.79, 9.11], [-6.14, 7.79, 9.11], [-7.36, 5.67, 9.11], [-4.91, 5.67, 10.63], [-7.36, 4.25, 11.1], [-7.36, 7.08, 11.59], [-3.69, 4.96, 13.13], [-6.13, 4.96, 13.13], [-4.91, 7.09, 13.13], [-7.34, 7.06, 14.62], [-4.91, 5.72, 15.18], [-7.35, 4.22, 15.71], [-6.17, 6.37, 17.33], [-8.58, 6.31, 16.99], [-4.89, 4.06, 16.9], [-0.0, 8.5, 6.7], [-0.0, 2.83, 7.12], [-7.36, 1.42, 7.64], [-1.23, 3.54, 9.11], [-8.59, 3.54, 9.11], [-0.0, 1.42, 9.11], [-7.36, 1.42, 10.63], [-0.0, 8.5, 11.1], [0.0, 2.83, 11.59], [-6.14, 0.7, 13.11], [-8.59, 0.71, 13.09], [-7.35, 2.83, 13.11], [-9.81, 2.83, 14.64], [-7.42, 1.41, 15.1], [-0.0, 8.46, 15.56], [-8.56, 2.17, 17.27], [-1.23, 2.15, 17.23], [-7.6, 8.41, 16.98], [-2.46, 4.25, 6.7], [-2.45, 7.08, 7.12], [-0.0, 5.67, 7.64], [-3.68, 7.79, 9.11], [-1.23, 7.79, 9.11], [-2.46, 5.67, 9.11], [-0.0, 5.67, 10.63], [-2.45, 4.25, 11.1], [-2.45, 7.08, 11.59], [-8.58, 4.95, 13.08], [-1.24, 4.95, 13.08], [-0.0, 7.07, 13.08], [-2.48, 7.06, 14.62], [-0.0, 5.63, 15.04], [-2.46, 4.21, 15.7], [-1.25, 6.31, 16.99], [-3.66, 6.37, 17.35], [-0.01, 4.2, 17.03], [-8.2, 6.19, 29.23], [-8.21, 3.7, 28.33], [-0.03, 5.5, 27.44], [-8.21, 7.33, 26.46], [-8.21, 4.89, 25.43], [-0.03, 6.7, 24.48], [-0.03, 4.27, 23.49], [-8.22, 6.09, 22.53], [-8.22, 3.63, 21.51], [-0.03, 5.47, 20.47], [-6.56, 3.02, 19.64], [-8.15, 4.74, 18.65], [-0.03, 1.94, 29.23], [-0.03, 7.95, 28.33], [-1.66, 1.25, 27.44], [-0.03, 3.08, 26.46], [-0.03, 0.64, 25.43], [-1.66, 2.45, 24.48], [-1.65, 8.53, 23.49], [-0.03, 1.83, 22.52], [-0.03, 7.88, 21.48], [-1.64, 1.21, 20.49], [-8.16, 7.26, 19.59], [-0.03, 0.43, 18.52], [-1.66, 6.19, 29.23], [-1.66, 3.7, 28.33], [-3.3, 5.5, 27.44], [-1.66, 7.33, 26.46], [-1.67, 4.89, 25.43], [-3.3, 6.7, 24.48], [-3.29, 4.28, 23.5], [-1.65, 6.09, 22.53], [-1.65, 3.63, 21.51], [-3.25, 5.47, 20.59], [-0.03, 3.0, 19.6], [-1.71, 4.73, 18.64], [-3.3, 1.94, 29.23], [-3.3, 7.95, 28.33], [-4.93, 1.25, 27.44], [-3.3, 3.08, 26.46], [-3.3, 0.64, 25.43], [-4.94, 2.45, 24.48], [-4.94, 8.53, 23.51], [-3.29, 1.84, 22.54], [-3.27, 7.9, 21.55], [-4.93, 1.24, 20.63], [-1.71, 7.26, 19.59], [-3.42, 0.54, 18.8], [-4.93, 6.19, 29.23], [-4.93, 3.7, 28.33], [-6.57, 5.5, 27.44], [-4.94, 7.33, 26.46], [-4.94, 4.89, 25.43], [-6.57, 6.7, 24.48], [-6.58, 4.28, 23.5], [-4.94, 6.09, 22.55], [-4.94, 3.65, 21.55], [-6.62, 5.47, 20.59], [-3.32, 3.02, 19.64], [-4.94, 4.88, 18.93], [-6.57, 1.94, 29.23], [-6.57, 7.95, 28.33], [-8.21, 1.25, 27.44], [-6.57, 3.08, 26.46], [-6.57, 0.64, 25.43], [-8.21, 2.45, 24.48], [-8.22, 8.53, 23.49], [-6.58, 1.84, 22.54], [-6.6, 7.9, 21.55], [-8.23, 1.21, 20.5], [-4.94, 7.26, 19.73], [-6.45, 0.54, 18.81]], "largest_force_eV_per_A": 0.023}, "run_times": ["structure search with the learned potential PET-MAD and D3 (144 atoms): 246 s on 16 vCPUs (AMD EPYC).", "r²SCAN+rVV10 relaxation of a slab in our DFT code, 7 runs (72 to 144 atoms): 34 to 253 s each on 16 vCPUs (AMD EPYC, Intel Xeon).", "r²SCAN+rVV10 single point of a slab in our DFT code, 7 runs (72 to 144 atoms): 31 to 342 s each on 16 vCPUs (AMD EPYC)."]}